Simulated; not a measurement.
{"formula": "C10H14N2O8P2Zn2", "space_group": "P2_1/c", "property": "band gap", "method": {"name": "HSE06, without phonons or spin–orbit coupling, but for the values that name the coupling", "program": "dft", "known_error": "In our tests on crystals other than halides to which it gave 4 to 6 eV, HSE06 missed 14 measured band gaps by 0.4 eV on average, nearly always too narrow, and 28 edges of absorption by as much, either way."}, "notes": ["HSE06's band edges were sought on its k-mesh, at points where the ground state's bands lie at or near their edges, and where its own levels pointed to a narrower gap. So a place that symmetry doesn't fix is usually taken from those bands, and is only rough.", "Coordinates of k are in the reciprocal axes of the conventional cell."], "structure": {"cell": {"a": 11.209, "b": 5.072, "c": 16.4, "beta": 123.74}, "sites": [["N", "4e", 0.1903, 0.2025, 0.2478], ["H", "4e", 0.0542, 0.2454, 0.901], ["H", "4e", 0.0893, 0.5985, 0.7713], ["H", "4e", 0.1579, 0.1409, 0.5385], ["H", "4e", 0.2618, 0.6719, 0.5315], ["H", "4e", 0.2835, 0.0086, 0.7112], ["H", "4e", 0.4763, 0.5721, 0.7405], ["H", "4e", 0.4717, 0.6388, 0.8285], ["Zn", "4e", 0.3275, 0.2209, 0.8915], ["C", "4e", 0.0201, 0.5832, 0.6197], ["C", "4e", 0.0388, 0.0435, 0.0517], ["C", "4e", 0.0979, 0.0002, 0.2161], ["C", "4e", 0.1348, 0.255, 0.0857], ["C", "4e", 0.2077, 0.1713, 0.6832], ["P", "4e", 0.339, 0.6984, 0.9991], ["O", "4e", 0.2677, 0.072, 0.4623], ["O", "4e", 0.3251, 0.6459, 0.4148], ["O", "4e", 0.4587, 0.7199, 0.7705], ["O", "4e", 0.4926, 0.6749, 0.0885]], "relaxed_in": "r²SCAN+rVV10", "starting_structure": "a measured one from the Crystallography Open Database"}, "values": {"band_gap_eV": 4.21, "gap_type": "direct", "valence_top_at": "near k = (0.05, 0.44, −0.04)", "conduction_bottom_at": "near k = (0.05, 0.44, −0.04)", "least_direct_gap_eV": 4.21, "band_gap_with_spin_orbit_eV": 4.21}, "ground_state": {"method": "r²SCAN+rVV10", "program": "dft", "energy_above_hull_meV_per_atom": 185, "band_gap_eV": 3.03, "magnetic_order": "none"}, "notes_on_the_results": {"notes": ["Spin–orbit coupling doesn't change the gap in r²SCAN on this structure, and so is taken not to change HSE06's."]}, "run_times": {"this_property": ["HSE06 single point with band energies (76 atoms, 8 k-points, bands at 7 k-points): 43 s on 32 vCPUs (AMD EPYC).", "r²SCAN single point, 2 runs (76 atoms): 11 s (12 k-points) and 18 s (60 k-points) on 16 vCPUs (AMD EPYC).", "r²SCAN single point with band energies, 3 runs (76 atoms, 12 k-points): from 11 s (bands at 25 k-points) to 25 s (bands at 43 k-points) on 16 vCPUs (AMD EPYC), summing to 48 s.", "r²SCAN+SOC single point with band energies (76 atoms, 12 k-points, with a search for the band edges over many further k-points): 40 s on 16 vCPUs (AMD EPYC).", "Together these used 54 vCPU-minutes.", "Of these, the runs added for a study of the band edges with spin–orbit coupling (methods run: r²SCAN, r²SCAN+SOC) used 31 vCPU-minutes.", "A calculation may also rest on runs that weren't added for it."]}}